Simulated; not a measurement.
{"formula": "La4GePSe2", "space_group": "P2/m", "property": "optical response and colour of a metal", "method": {"name": "r²SCAN+rVV10", "program": "dft", "known_error": "In our tests on 21 metals, its reflectance near 633 nm missed the measured one by 4 percentage points in the median, but by 19 to 28 in copper, TiN and AuAl₂, and in an earlier test by 38 in VN."}, "notes": ["The spectrum is that of independent particles, without local fields or spin–orbit coupling. The free electrons' damping isn't calculated, but taken as 0.1 eV. The transitions between bands are smeared by 0.1 eV, and their lifetimes, which would smooth peaks and dips, are left out.", "A reflectance is a flat surface's at normal incidence, and the colour is that of its mirror reflection in daylight. They and ε are means over polarisations. The film is free-standing and has that mean ε, and the sunlight is AM1.5G. The sphere is far smaller than the wavelength, and a value for a range is a mean over photon energy. The dip is the lowest clear local minimum from 390 to 750 nm, and its place is only rough.", "r²SCAN+rVV10 misplaces the f levels of La, so the transitions from or to them are unreliable.", "The lowest plasmon is taken as the first energy at which ε₁ rises through zero with an ε₂ under 2, or under 5 if that zero is sharp. The strongest peak of energy loss can lie far higher."], "values": {"unscreened_plasma_energy_of_free_electrons_eV": 3.23, "polarisation_of_plasmon_and_onset": "none, as they are those of the mean ε", "lowest_plasmon_eV": 0.9, "interband_onset_eV": null, "width_of_clear_window_above_plasmon_eV": 0.0, "reflectance_percent": {"450 nm": 31, "550 nm": 26, "633 nm": 27, "650 nm": 27}, "permittivity_at_633_nm": {"ε1": 5.2, "ε2": 5.8}, "dip_in_reflectance": {"wavelength_nm": 580, "reflectance_percent": 25}, "interband_ε2": {"0.5 eV": 1.7, "0.75 eV": 1.1, "1 eV": 2.4, "1.25 eV": 6.2, "1.5 eV": 6.9, "2 eV": 5.4, "3 eV": 7.4, "5 eV": 7.5}, "colour_CIELAB": {"L*": 59, "a*": 1, "b*": -6, "C*": 6}, "sunlight_absorbed_by_an_opaque_piece_percent": 67, "daylight_through_a_10_nm_film_percent": 56, "width_of_hyperbolic_range_eV": 0.0, "absorption_of_a_small_sphere_in_water_um2_per_um3": {"400 to 700 nm": 12, "700 to 1350 nm": 7.8}, "mean_interband_ε2_from_800_to_2500_nm": 3.6}, "structure": {"cell": {"a": 7.492, "b": 4.331, "c": 7.529, "beta": 109.44}, "sites": [["La", "2m", 0.2558, 0, 0.7641], ["La", "2n", 0.2478, 0.5, 0.239], ["Ge", "1a", 0, 0, 0], ["P", "1e", 0.5, 0.5, 0], ["Se", "1f", 0, 0.5, 0.5], ["Se", "1g", 0.5, 0, 0.5]], "relaxed_in": "r²SCAN+rVV10", "starting_structure": "a calculated one from the Alexandria database"}, "ground_state": {"method": "r²SCAN+rVV10", "program": "dft", "energy_above_hull_meV_per_atom": 0, "magnetic_order": "none"}, "notes_on_the_results": {"notes": ["With the transitions between bands, the lowest plasmon lies at 0.90 eV, where the mean ε₁ rises through zero and ε₂, with the free electrons' part, is 3.1. With such a loss a zero counts only if its width is under a fifth of its energy, and this one's width is 0.17 eV, which depends on the assumed damping.", "Up to 8 eV, the mean ε₂ of the transitions between bands has 5 peaks, of which the lowest in energy and the most prominent are 7.0 at 1.5 eV, 7.5 at 2.9 eV, 8.9 at 5.6 eV and 7.9 at 6.8 eV. It is already over 1 at 0.3 eV, the lowest energy that is looked at, so no onset is given. It is over 1 at the plasmon, so no clear window, in which it would stay under 1, opens there.", "At 633 nm, depending on the polarisation, the reflectance runs from 26 to 28%, a contrast of 2 points.", "Between 0.5 and 5 eV, a small sphere of it in water absorbs with its most prominent peak at 0.82 eV, where its cross-section for each volume is 29 μm² per μm³ and ε is −3.1 + 2.4i for the polarisation that absorbs most. By 5 eV that cross-section has risen further, to 39. The sphere's plasmon needs ε₁ near −3.5 and a small ε₂.", "From 6.66 eV to 7.00 eV, ε₁ is negative for one polarisation and positive for another, and that is the widest of several such stretches. But to count as hyperbolic it has to be larger in size than ε₂ in both, and no such range is 0.05 eV wide. Within that stretch it comes nearest at 6.80 eV, where ε is −1.3 + 7.9i along b and 1.3 + 7.9i perpendicular to the ab plane."]}, "run_times": {"this_property": ["r²SCAN+rVV10 single point with independent-particle optics (8 atoms, 250 k-points, 160 bands, k·p interpolation between the k-points): 57 s on 16 vCPUs (AMD EPYC)."]}}